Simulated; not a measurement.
{"formula": "Ba2ZnSb2", "space_group": "Ibam", "property": "band gap", "method": {"name": "HSE06, without phonons or spin–orbit coupling, but for the values that name the coupling", "program": "dft"}, "notes": ["The change that spin–orbit coupling makes to the gap is from HSE06 made self-consistent with it.", "In our tests on 16 gaps under 4 eV, HSE06 with the coupling was 0.2 eV narrower than measured on average, and it can be 1 eV narrower in an ionic crystal.", "Coordinates of k are in the reciprocal axes of the conventional cell."], "values": {"band_gap_eV": 0.8, "gap_type": "indirect", "valence_top_at": "Γ", "conduction_bottom_at": "zone-boundary point k = (0, 1, 0)", "least_direct_gap_eV": 0.99, "least_direct_gap_at": "zone-boundary point k = (0, 1, 0)", "band_gap_with_spin_orbit_eV": 0.57, "least_direct_gap_with_spin_orbit_eV": 0.79}, "structure": {"cell": {"a": 7.197, "b": 14.161, "c": 6.967}, "sites": [["Ba", "8j", 0.2038, 0.3632, 0], ["Zn", "4a", 0, 0, 0.25], ["Sb", "8j", 0.2054, 0.1104, 0]], "relaxed_in": "r²SCAN+rVV10", "starting_structure": "a measured one from the Crystallography Open Database"}, "ground_state": {"method": "r²SCAN+rVV10", "program": "dft", "energy_above_hull_meV_per_atom": 0, "band_gap_eV": 0.56, "band_gap_with_spin_orbit_eV": 0.36, "magnetic_order": "none"}, "notes_on_the_results": {"on_the_method": {"known_error": "In our tests on 27 semiconductors to which it gave under 1 eV, HSE06 missed the measured gap by 0.2 eV on average."}}, "run_times": {"this_property": ["HSE06 single point with band energies (10 atoms, 48 k-points, bands at 2 k-points): 2.2 min on 16 vCPUs (AMD EPYC).", "HSE06 single point (10 atoms, 16 k-points): 27 s on 16 vCPUs (AMD EPYC).", "HSE06+SOC single point (10 atoms, 16 k-points): 3.7 min on 16 vCPUs (AMD EPYC).", "Together these used 1.7 vCPU-hours."]}}